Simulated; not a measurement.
{"formula": "Cs2AuBr", "space_group": "P4/mmm", "property": "relaxed structure and formation energy", "method": {"name": "r²SCAN+rVV10", "program": "our DFT code"}, "notes": ["A learned potential took the relaxation's first steps, and DFT finished it. No distortion of lower symmetry was looked for, except any that an order of spins or orbitals brings, so the crystal may be unstable against one.", "The values with spin–orbit coupling rest on a further run, with no atom moved. All the others leave it out. In our tests on six compounds, our DFT code and VASP differed by 0.01 eV per atom on average in the coupling's effect on the formation energy.", "The hull is built from a list of measured and predicted phases of these elements, in the same method. Most of those were relaxed by a learned potential and then loosely by DFT, which in a few left the potential's cell as it was.", "In our tests the cohesive energies of 22 transition metals missed by 0.4 eV per atom on average, and a compound carries its elements' errors in proportion.", "The formation energy is relative to bcc Cs, fcc Au and solid Br₂.", "In our tests on compounds of Rh, Ir, Pd, Pt or Au with oxygen or a halogen, the gap in r²SCAN+rVV10 was typically 30 to 50% narrower than HSE06's, which may itself be too wide."], "values": {"formation_energy_eV_per_atom": -1.181, "energy_above_hull_meV_per_atom": 9, "cohesive_energy_eV_per_atom": 2.89, "band_gap_eV": 2.6, "gap_is_direct": false, "least_direct_gap_eV": 3.07, "density_g_per_cm3": 5.94, "volume_Å3_per_atom": 37.94, "magnetic_order": "none", "formation_energy_with_spin_orbit_eV_per_atom": -1.148, "band_gap_with_spin_orbit_eV": 2.56, "least_direct_gap_with_spin_orbit_eV": 2.71, "dimensions_of_bonding": 3, "is_polar": false, "nearest_neighbours_Å": {"Cs–Br": 3.66, "Cs–Au": 3.67}, "neighbours": {"Cs": "4 Br at 3.66 Å and 4 Au at 3.67 Å", "Au": "8 Cs at 3.67 Å", "Br": "8 Cs at 3.66 Å [BrCs₈ cube]"}, "lowest_mixture_of_other_formulas": [{"formula": "CsBr", "space_group": "Pm-3m", "share_of_atoms": 0.5, "formation_energy_eV_per_atom": -2.06, "structure_is_from": "the Materials Project"}, {"formula": "CsAu", "space_group": "Cmcm", "share_of_atoms": 0.5, "formation_energy_eV_per_atom": -0.321, "structure_is_from": "Alexandria"}], "energy_above_that_mixture_meV_per_atom": 9}, "structure": {"cell": {"a": 4.22, "c": 8.521}, "sites": [["Cs", "2g", 0, 0, 0.2508], ["Au", "1c", 0.5, 0.5, 0], ["Br", "1d", 0.5, 0.5, 0.5]], "relaxed_in": "r²SCAN+rVV10", "before_relaxation": {"source": "a calculated one from the Alexandria database", "space_group": "P4/mmm", "cell": {"a": 4.37, "c": 8.803}, "sites": [["Cs", "2g", 0, 0, 0.2532], ["Au", "1c", 0.5, 0.5, 0], ["Br", "1d", 0.5, 0.5, 0.5]]}}, "notes_on_the_results": {"notes": ["The CsAu in the mixture lies 4 meV per atom below a measured form, which is in space group Pm-3m (COD 1517937).", "Another structure of this formula, one from Alexandria in space group R-3m, lies 69 meV per atom above the crystal.", "No moments survive from a start with parallel spins.", "The band gap is indirect, from A to Z. The least direct gap lies at A."], "on_the_method": {"known_error": "On compounds with a large volume per atom in our tests, it missed measured formation enthalpies by 0.06 eV per atom and volumes by 1.7% on average. Its competing phases and elements may have used any of our builds. Put on one zero, their energies agreed within 0.13 meV per atom in nine of ten, but about one magnetic run in fifty ended in another state."}}, "run_times": {"relaxation_and_ground_state": ["The learned potential PET-MAD, first guess at the structure, which DFT may not use (4 atoms): 12 s on 4 vCPUs (AMD EPYC).", "Our DFT code, r²SCAN+rVV10 single point, 2 runs (4 atoms): 6 s (64 k-points, spin-polarised) and 10 s (75 k-points) on 4 vCPUs.", "Our DFT code, r²SCAN+rVV10 relaxation, 2 runs (4 atoms): 10 s (294 k-points, 2 steps) and 14 s (64 k-points, 6 steps) on 4 vCPUs.", "Our DFT code, r²SCAN+rVV10 single point with band energies, 3 runs (4 atoms, 64 k-points): from 7 s (bands at 7 k-points) to 15 s (bands at 64 k-points) on 4 vCPUs (Intel Xeon), summing to 31 s.", "Our DFT code, r²SCAN+rVV10+SOC single point with band energies (4 atoms, 75 k-points, bands at 11 k-points): 11 s on 4 vCPUs (Intel Xeon).", "Together these used 6.3 vCPU-minutes."]}}